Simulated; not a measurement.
{"property": "core-level binding energies and their shifts (XPS)", "surface": "hydroxylated MgO(111), with 13.1 bridging OH per nm²", "species": "What this step leaves on the surface.", "step": "Later ligand exchange, on hydroxylated MgO(111), with 13.1 bridging OH per nm²: first MgCp₂ binds at O–H and loses Cp as CpH; and in this step the grafted group loses Cp as CpH to another O–H", "equation": "O–H* + O–Mg(C₅H₅)* → (O)₂Mg* + CpH", "notation": "A star marks what is bound to the surface. The atoms before a grafted atom count the surface's hydrogens that its ligands have taken, and it may be bonded to more. Cp is cyclopentadienyl.", "molecules": ["MgCp₂, bis(cyclopentadienyl)magnesium", "CpH, cyclopentadiene"], "structure_from": "r²SCAN+rVV10 in our DFT code relaxed it, after a search with a learned potential. In that functional the step's energy is +2.71 eV, where a negative one is downhill. That doesn't show that the step occurs, and the product may have lower forms.", "series": ["Core levels after a step on several surfaces: first MgCp₂ binds at X–H and loses Cp as CpH; and in this step the grafted group loses Cp as CpH to another X–H, changing the surface", "Core levels after a step on hydroxylated MgO(111), with 13.1 bridging OH per nm²: first MgL₂ binds at O–H and loses L as HL; and in this step the grafted group loses L as HL to another O–H, changing the ligand L", "Core levels after a step on hydroxylated MgO(111), with 13.1 bridging OH per nm²: MgCp₂ loses one Cp after another, the first as it arrives from the gas, changing the number of ligands already lost"], "slab": "The slab was cut from the bulk crystal, with 3 layers of Mg, of which the lowest is held. Both its outer planes are of OH. Here its cell has 48 O, 37 Mg and 22 H in all, on 0.91 nm², which makes 1.09 of the added species per nm².", "definition": "A binding energy is the energy that takes one electron out of that atom's core shell, with the other electrons relaxed and the nuclei held, as in the main line of an X-ray photoelectron spectrum (XPS). It counts from the clean face's vacuum level, with the substrate's own lines held where they are on the clean face, as spectra are aligned in practice. A measured spectrum counts from the sample's Fermi level, and so lies several eV lower, so it's the distances between the lines here, the substrate's included, that compare with one. A shift is this line less the other, so that a positive one is a higher binding energy. Its initial-state part is the change in the depth of the shell's Kohn–Sham level without a hole, and its final-state part is the rest, which is negative where the hole is better screened. Satellites, multiplets and vibrations are left out.", "method": "Plane-wave PAW DFT in VASP 6.6.1, in r²SCAN, HSE06 and PBEsol, all on that one structure, with a cutoff of 450 eV, real-space projectors, Gaussian smearing of 0.05 eV, the Γ point, and the Coulomb kernel cut off across the vacuum. The PAW files are O, Mg_GW and H. Each energy is the difference of two self-consistent total energies, with and without the hole (ΔSCF). The hole is spherical and has no spin, and the rest of the core is frozen. The runs have no spin. The electron leaves the slab. Our own classical correction turns the thin slab, with a hole in every cell, into a thick solid with one hole. It treats the hole as a charge in a layered dielectric (after Komsa and Pasquarello, Phys. Rev. Lett. 110, 095505, 2013), whose permittivity is the slab's own answer to a field in r²SCAN. With a hole the bands' fillings are held, with few or no empty bands, so VASP's warnings of too few bands and of their order are expected. The energy is minimised until a step gains under 3 meV, or for at most 16 steps (twice, if those still gain over 30), in PBEsol from the ground state's orbitals, and then in each other functional from the last one's. That aims at the state which grows out of the ground state, though where the hole pulls an empty level down, electrons can drift into it. Charges are Bader's, from critic2, and count the hole's own. They're only a rough guide to a shift, since a hole makes its atom's basin swell, and the border between two atoms of one element moves easily. So a species' gain of Bader electrons overstates what the hole draws from the slab, most of all where its atom is bonded to the surface. A bond here is a distance within about 0.4 Å of the sum of two covalent radii.", "scale": "The calculation gives only differences, so each functional is made to match one measured line of each element, which no shift depends on: Mg 2p3/2 at 49.5 eV from the Fermi level in magnesium (as given by the X-Ray Data Booklet), with HSE06 made to match r²SCAN on MgCp2 gas instead; O 1s at 539.9 eV in H2O gas (as given by Ozaki et al., 2016). ", "known_errors": "Our lab check was on OH, water and small molecules on oxides, half of them on TiO₂. r²SCAN missed 14 measured shifts between two lines of one element in one sample by 0.30 eV on average, or 11% of their mean size (HSE06 by 0.31 eV and PBEsol by 0.29 eV), and by 1.1 at most, and had the right sign in 14 of the 14 of 0.2 eV or more. It missed 4 distances between lines of unlike elements by 0.34 eV on average, or 0.16% (HSE06 by 0.26 eV and PBEsol by 0.53 eV), and by 0.5 at most. That met our own marks. It had no case like this one, with such a species on this sort of substrate, so these values' errors may be larger. The scale of Mg is set in a metallic crystal, and carries over to other materials less well. On such scales r²SCAN's binding energies of gases were off from measurements by -0.1 to +0.1 eV for Sn, -1.2 to -0.3 eV for Ti, -1.1 to -0.3 eV for Cr, +0.3 to +0.4 eV for Fe and +0.2 to +0.9 eV for Co (at most 0.3%), and no other element was tested. A distance between such a line and another element's has that error too, and shifts between like compounds should be surer. On the molecules by which we chose the PAW files, r²SCAN's shifts differed on average from those of all-electron PySCF, whose whole core relaxes, by 0.29 eV for Mg (12%; 4 molecules; 0.07 eV in the final-state part alone) and 0.03 eV for O (2%; 8 molecules; 0.05 eV in the final-state part alone). In tests on a few insulators and semiconductors, a line moved by 0.03 eV on average and 0.16 at most with the holes twice as far apart, at the same coverage (21 holes, in PBEsol); by 0.03 eV on average and 0.10 at most with a thicker slab (9 holes, in PBEsol); by 0.01 eV on average and 0.08 at most with a finer k-mesh (15 holes, in PBEsol); by 0.03 eV on average and 0.13 at most with a cutoff of 600 eV and exact projectors (9 holes, in r²SCAN). Between our thin slabs of one compound, the distance of the substrate's own lines from each other varies by up to about 0.4 eV (0.7 in SrTiO₃). No shift of a surface species from a free molecule was checked against measurements, and such a one also has the error of the face's vacuum level. The lines are for this coverage, and include the field of the species in the other cells. In three PBEsol tests outside metals, a quarter of the coverage moved a line by 0.14 to 0.37 eV, or 14 to 27% of the species' change to the vacuum level. A line also depends on its structure: bonds 0.02 Å shorter moved one molecule's Hf 4f by 0.22 eV.", "substrate": {"about": "Its own lines are of a hole on one atom near the clean slab's middle, which is only 3 Å under its outermost atoms, moved by their initial-state shifts to the mean of that element's atoms there.", "binding_energy_eV": {"Mg 2p3/2": {"r²SCAN": 51.51, "HSE06": 51.55, "PBEsol": 51.35}, "O 1s": {"r²SCAN": 532.23, "HSE06": 532.09, "PBEsol": 532.36}}, "electronic_permittivity_in_the_slab's_middle_in_r²SCAN": 2.9, "change_of_the_vacuum_level_from_the_clean_face's_in_r²SCAN_eV": 0.03}, "lines": [{"line": "Mg 2p3/2", "atom": "Mg1", "which_is": "Mg, bonded to 3 O of the surface", "atoms_like_it_with_itself": 1, "bond_lengths_ang": {"surface O": [1.85, 1.85, 1.95]}, "height_over_the_clean_face's_outermost_heavy_atom_ang": 1.0, "binding_energy_eV": {"r²SCAN": 53.22, "HSE06": 53.37, "PBEsol": 53.02}, "shifts": [{"from": "the substrate's own line", "eV": {"r²SCAN": 1.71, "HSE06": 1.82, "PBEsol": 1.67}, "initial-state_part_in_r²SCAN_eV": 1.45, "final-state_part_in_r²SCAN_eV": 0.26}, {"from": "free MgCp2's Mg bonded to 10 C", "eV": {"r²SCAN": -3.44, "HSE06": -3.29, "PBEsol": -3.48}, "initial-state_part_in_r²SCAN_eV": -2.92, "final-state_part_in_r²SCAN_eV": -0.52}], "in_r²SCAN": {"bader_charge_without_and_with_the_hole_e": [1.61, 2.08], "species'_gain_of_bader_electrons_with_the_hole": 0.53, "correction_for_the_hole's_images_already_included_eV": 2.98}}, {"line": "O 1s", "atom": "O2", "which_is": "surface O bonded to H and 3 Mg, and to Mg of the species", "atoms_like_it_with_itself": 1, "bond_lengths_ang": {"H": [0.97], "Mg": [2.22, 2.23, 2.32], "species Mg": [1.95]}, "hydrogen_bonds": ["donated to O, 2.10 Å from the H"], "height_over_the_clean_face's_outermost_heavy_atom_ang": 0.3, "binding_energy_eV": {"r²SCAN": 534.92, "HSE06": 534.82, "PBEsol": 534.84}, "shifts": [{"from": "the substrate's own line", "eV": {"r²SCAN": 2.69, "HSE06": 2.74, "PBEsol": 2.48}, "initial-state_part_in_r²SCAN_eV": 2.08, "final-state_part_in_r²SCAN_eV": 0.61}], "in_r²SCAN": {"bader_charge_without_and_with_the_hole_e": [-1.51, -0.9], "correction_for_the_hole's_images_already_included_eV": 3.04}}, {"line": "O 1s", "atom": "O3", "which_is": "surface O bonded to 3 Mg, and to Mg of the species", "atoms_like_it_with_itself": 2, "bond_lengths_ang": {"Mg": [2.0, 2.03, 2.06], "species Mg": [1.85]}, "height_over_the_clean_face's_outermost_heavy_atom_ang": 0.1, "binding_energy_eV": {"r²SCAN": 531.66, "HSE06": 531.55, "PBEsol": 531.81}, "shifts": [{"from": "the substrate's own line", "eV": {"r²SCAN": -0.57, "HSE06": -0.53, "PBEsol": -0.56}, "initial-state_part_in_r²SCAN_eV": -0.53, "final-state_part_in_r²SCAN_eV": -0.04}], "in_r²SCAN": {"bader_charge_without_and_with_the_hole_e": [-1.62, -0.9], "range_of_the_like_atoms'_initial-state_shifts_from_this_one_eV": [0.0, 0.08], "correction_for_the_hole's_images_already_included_eV": 3.03}}], "agreement_of_the_functionals": {"shifts_whose_sign_they_agree_on": 4, "shifts_whose_sign_they_disagree_on": 0, "their_mean_span": "0.16 eV, or 8% of the shifts' mean size"}, "clean_face's_top_atoms'_binding_energies_in_r²SCAN_eV": ["O bonded to H and 3 Mg, 0.0 Å deep: 534.41", "Mg bonded to 6 O, 1.1 Å deep: 51.65", "O bonded to 6 Mg, 2.3 Å deep: 532.23"], "structure": {"about": "In Å, with z along the outward normal. The atoms with lines are numbered, and the rest of the species and the slab's nearest atoms follow.", "cell_ang": [[10.276, 0.0, 0.0], [-5.138, 8.899, 0.0], [0.0, 0.0, 19.0]], "atoms": ["Mg1 0.00 0.00 0.00", "O2 0.85 -1.60 -0.72", "O3 -1.59 -0.08 -0.93", "H 0.59 -2.47 -0.37", "O 0.92 1.31 -0.93", "Mg -3.28 -0.07 -2.01", "Mg -0.86 -1.55 -2.13", "Mg -0.79 1.42 -2.10", "Mg 1.82 -3.04 -2.12", "Mg 1.82 -0.03 -2.13", "O 0.92 -4.45 -0.98", "O -1.62 -3.04 -1.01", "O 0.09 -0.11 -3.30", "O -2.49 1.41 -3.31", "O -2.50 -1.57 -3.31", "H -4.05 1.32 -0.06", "H -1.57 2.78 -0.09", "O -4.18 -1.57 -1.01", "O -1.66 2.92 -1.02", "H -1.83 -2.95 -0.08", "O -4.20 1.44 -1.00", "O 0.08 -3.04 -3.26", "O 3.49 -3.03 -1.03", "H 3.46 -3.00 -0.08", "H -4.12 -1.53 -0.06", "O 3.50 -0.10 -1.03", "H 3.38 0.00 -0.09"]}, "run_times": ["the ground state of a slab in VASP, in PBEsol and then r²SCAN and then HSE06, with its answer to a field (107 atoms): 582 s on 16 vCPUs (AMD EPYC).", "a core hole of a slab in VASP, in PBEsol and then r²SCAN and then HSE06, 3 runs (107 atoms): 210 to 332 s each on 16 vCPUs (AMD EPYC, Intel Xeon)."]}